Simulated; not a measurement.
{"formula": "PbS", "space_group": "Fm-3m", "property": "relaxed structure and ground state", "method": {"name": "PBE", "program": "VASP 6.6.1", "in_general": "The crystal is relaxed with density functional theory in VASP, a plane-wave PAW code, using PBE, a GGA functional, with spin. DFT starts from a learned potential's guess (PET-MAD or PET-OMat) where that lies near the starting structure, and from the starting structure too where the guess goes far. A few collinear magnetic orders are tried wherever a moment survives, and the relaxation keeps the starting symmetry unless such an order lowers it. All this is at 0 K, for perfectly ordered crystals, without zero-point energy, spin–orbit coupling, a Hubbard U or long-range dispersion forces. VASP gives the energies, forces and stresses, and our own optimiser moves the atoms and the cell, with the stress corrected for the finite cutoff.", "caveats": ["Spin–orbit coupling, which is left out, may narrow or close this gap. In our tests on 186 insulators with lead, pooled over methods from PBE and r²SCAN to hybrids and G₀W₀, it took 0.3 eV off the gap in the median, and up to 1.4."]}, "values": {"volume_Å3_per_atom": 27.14, "density_g_per_cm3": 7.32, "formation_energy_eV_per_atom": -0.542, "band_gap_eV": 0.5, "least_direct_gap_eV": 0.5, "magnetic_order": "none"}, "structure": {"cell": {"a": 6.011}, "sites": [["Pb", "4a", 0, 0, 0], ["S", "4b", 0.5, 0.5, 0.5]], "relaxed_in": "PBE", "starting_structure": "a measured one from the Crystallography Open Database", "before_relaxation": {"space_group": "Fm-3m", "cell": {"a": 5.93}, "sites": [["Pb", "4a", 0, 0, 0], ["S", "4b", 0.5, 0.5, 0.5]]}}, "measured": ["Measured at 250 K: a = 5.930 Å (Noda et al., Acta Crystallographica C, 1987; COD 9013402). The relaxed volume is 4.2% larger."], "notes_on_the_results": {"notes": ["Relaxed PbS: space group Fm-3m, 2 atoms in the primitive cell, 27.14 Å³ per atom, 7.32 g/cm³", "Neighbours: Pb has 6 S at 3.01 Å [PbS₆ octahedron]. S has 6 Pb at 3.01 Å.", "Formation energy: −0.542 eV per atom, from fcc Pb (space group Fm-3m) and orthorhombic S₈ (space group Fddd).", "Magnetism: no moments survive from a start with parallel spins.", "Band gap (PBE): 0.50 eV, direct, at L. Spin–orbit coupling, which is left out, may narrow or close this gap. In our tests on 186 insulators with lead, pooled over methods from PBE and r²SCAN to hybrids and G₀W₀, it took 0.3 eV off the gap in the median, and up to 1.4."]}, "run_times": {"this_calculation": ["VASP, PBE single point (2 atoms, 5×5×5 k-mesh, spin-polarised, light settings): 9 s on 16 vCPUs (AMD EPYC).", "The learned potential PET-OMat, finite-difference Hessian to precondition DFT's relaxation, 2 runs (2 atoms): 8 to 9 s each on 4 vCPUs (AMD EPYC).", "VASP, PBE relaxation, 2 runs (2 atoms, 2 steps): 14 s (5×5×5 k-mesh) and 16 s (7×7×7 k-mesh) on 16 vCPUs (AMD EPYC).", "VASP, PBE single point with band energies (2 atoms, 6×6×6 k-mesh, bands at 49 k-points): 14 s on 16 vCPUs (AMD EPYC).", "Together these used 15 vCPU-minutes."]}}